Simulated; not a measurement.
{"formula": "Y5GaTe5", "space_group": "C2/m", "property": "relaxed structure and formation energy", "method": {"name": "r²SCAN+rVV10", "program": "dft"}, "notes": ["A learned potential took the relaxation's first steps, and DFT finished it. No distortion of lower symmetry was looked for, except any that an order of spins or orbitals brings, so the crystal may be unstable against one.", "The values with spin–orbit coupling rest on a further run, with no atom moved. All the others leave it out.", "The hull is built from a list of measured and predicted phases of these elements, in the same method. Most of those were relaxed by a learned potential and then loosely by DFT, which in a few left the potential's cell as it was.", "In our tests the cohesive energies of 22 transition metals missed by 0.4 eV per atom on average, and a compound carries its elements' errors in proportion.", "The states at the Fermi level are averaged over about 0.1 eV.", "A label such as Y1 counts that element's sites, in the structure's order.", "The formation energy is relative to hcp Y (ferromagnetic in r²SCAN+rVV10, unlike the real metal; the moments lower that metal by about 40 meV per Y atom), α-Ga and trigonal Te.", "Our list of phases has no other structure of this formula, so none was compared."], "values": {"formation_energy_eV_per_atom": -1.503, "energy_above_hull_meV_per_atom": 36, "cohesive_energy_eV_per_atom": 4.89, "band_gap_eV": 0.0, "states_at_fermi_level_per_eV_per_atom": 0.11, "unenhanced_sommerfeld_coefficient_mJ_per_K2_per_mol_of_atoms": 0.26, "density_g_per_cm3": 5.62, "volume_Å3_per_atom": 30.96, "magnetic_order": "none", "formation_energy_with_spin_orbit_eV_per_atom": -1.497, "band_gap_with_spin_orbit_eV": 0.0, "states_at_fermi_level_with_spin_orbit_per_eV_per_atom": 0.11, "dimensions_of_bonding": 3, "is_polar": false, "nearest_neighbours_Å": {"Y–Ga": 2.9, "Y–Te": 3.01}, "neighbours": {"Y1": "2 Ga at 3.05 Å and 4 Te (2 at 3.08 and 2 at 3.10 Å)", "Y2 and Y3": "1 Ga at 2.90 Å and 5 Te at 3.01 to 3.15 Å", "Ga": "6 Y (4 at 2.90 and 2 at 3.05 Å) [octahedron]", "Te1": "4 Y (2 at 3.01 and 2 at 3.03 Å)", "Te2 and Te3": "5 Y at 3.06 to 3.15 Å"}, "lowest_mixture_of_other_formulas": [{"formula": "Y5Te6", "space_group": "C2/m", "share_of_atoms": 0.6, "formation_energy_eV_per_atom": -1.663, "structure_is_from": "Alexandria"}, {"formula": "Y6GaTe5", "space_group": "C2/m", "share_of_atoms": 0.218, "formation_energy_eV_per_atom": -1.497, "structure_is_from": "Alexandria"}, {"formula": "Y2Ga2Te", "space_group": "R-3m", "share_of_atoms": 0.182, "formation_energy_eV_per_atom": -1.178, "structure_is_by_analogy": true}], "energy_above_that_mixture_meV_per_atom": 36}, "structure": {"cell": {"a": 13.725, "b": 6.101, "c": 8.585, "beta": 108.66}, "sites": [["Y", "2a", 0, 0, 0], ["Y", "4i", 0.3432, 0, 0.6804], ["Y", "4i", 0.344, 0, 0.161], ["Ga", "2b", 0, 0.5, 0], ["Te", "2d", 0, 0.5, 0.5], ["Te", "4i", 0.1655, 0, 0.8279], ["Te", "4i", 0.174, 0, 0.3354]], "relaxed_in": "r²SCAN+rVV10", "before_relaxation": {"source": "a calculated one from the Alexandria database", "space_group": "C2/m", "cell": {"a": 13.782, "b": 6.136, "c": 8.629, "beta": 108.68}, "sites": [["Y", "2a", 0, 0, 0], ["Y", "4i", 0.3421, 0, 0.6789], ["Y", "4i", 0.3428, 0, 0.1612], ["Ga", "2b", 0, 0.5, 0], ["Te", "2d", 0, 0.5, 0.5], ["Te", "4i", 0.165, 0, 0.8274], ["Te", "4i", 0.1734, 0, 0.3352]]}}, "notes_on_the_results": {"notes": ["Through its 4 Te, Y1 shares edges with 2 Y, and corners with 12 Y (Y–Te–Y 86 to 178°). Through its 5 Te, Y2 shares edges with 5 Y, and corners with 9 Y (Y–Te–Y 83 to 180°). Through its 5 Te, Y3 shares edges with 6 Y, and corners with 7 Y (Y–Te–Y 83 to 180°). That count leaves out Ga.", "The relaxed crystal is itself among the listed phases, one from Alexandria.", "No lower state came from starting with parallel spins.", "It has no gap, as the valence and conduction bands overlap, by at least 0.36 eV.", "With spin–orbit coupling it has no gap, as the valence and conduction bands overlap by at least 0.42 eV. Without it there is none, as they overlap by at least 0.36 eV. The two overlaps come from different k-points, so a change in them needn't all be the coupling's."], "on_the_method": {"known_error": "On compounds with a large volume per atom in our tests, it missed measured formation enthalpies by 0.06 eV per atom and volumes by 1.7% on average. Its competing phases and elements may have used any of our builds. Put on one zero, their energies agreed within 0.13 meV per atom in nine of ten, but about one magnetic run in fifty ended in another state."}}, "run_times": {"relaxation_and_ground_state": ["The learned potential PET-MAD, first guess at the structure, which DFT may not use (11 atoms): 12 s on 4 vCPUs (AMD EPYC).", "r²SCAN+rVV10 single point, 5 runs (11 atoms): from 12 s (30 k-points, spin-polarised) to 34 s (108 k-points, spin-polarised, light settings) on 4 vCPUs, summing to 1.9 min.", "r²SCAN+rVV10 relaxation (11 atoms, 120 k-points, 5 steps): 12 s on 16 vCPUs (AMD EPYC).", "r²SCAN+rVV10 single point with band energies, 3 runs (11 atoms, 135 k-points): from 9 s (bands at 29 k-points) to 17 s (bands at 196 k-points) on 16 vCPUs (AMD EPYC), summing to 35 s.", "r²SCAN+rVV10 single point with density of states (11 atoms, 60 k-points, 480-point k-mesh for the density of states): 9 s on 16 vCPUs (AMD EPYC).", "r²SCAN+rVV10+SOC single point with density of states (11 atoms, 60 k-points, 480-point k-mesh for the density of states): 49 s on 16 vCPUs (AMD EPYC).", "r²SCAN+rVV10+SOC single point with band energies (11 atoms, 60 k-points, bands at 12 k-points): 18 s on 16 vCPUs (AMD EPYC).", "Together these used 41 vCPU-minutes."]}}